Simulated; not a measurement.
{"formula": "Mg3Ir2P2", "space_group": "Cmcm", "property": "orbital make-up of the electronic states", "method": {"name": "r²SCAN, with Löwdin's projections of the states", "program": "our DFT code", "known_error": "In our tests on 61 crystals, our DFT code and VASP agreed within 0.05 eV on a centre and 1 point on a share nine times in ten, but another choice of orbitals often changes a share by 10 to 60% of itself, and typically moves a centre by 0.1 eV, or by 0.3 for an early metal's d and 0.7 for a metal's p."}, "notes": ["Our DFT code projects the states on free atoms' orbitals, made orthogonal by Löwdin's method, and our own script averages over energy, so counts and shares are approximate.", "A shell's centre is the mean energy of the middle 80% of its filled states, over all its element's atoms, and its marks are the means around their 10% and 90% points. Its count includes its share of the bonds, so a formally empty shell has one too.", "Energies are from the Fermi level, and states are counted down to −12 eV, or −17 for P 3p. A shell may have gaps between its marks, so its centre is a mean and needn't be a level. Weight in a distant band can pull a mark far out, and the centre too.", "Densities of states are of both spins, and are converged to about 5%, except beside narrow peaks and in dips. Those at the Fermi level are averaged over about 0.1 eV, so beside a steep edge they take in its tail.", "The rest of the states lies in shells that aren't named, such as most elements' outer s, or in no orbital, as between the atoms. Most metals' empty p shells aren't projected on, so their neighbours' counts and shares take in part of that weight.", "These states are calculated without spin–orbit coupling, which would split Ir 5d."], "structure": {"cell": {"a": 3.647, "b": 9.515, "c": 13.144}, "sites": [["Mg", "4c", 0, 0.0167, 0.25], ["Mg", "8f", 0, 0.2974, 0.6058], ["Ir", "4a", 0, 0, 0], ["Ir", "4c", 0, 0.3046, 0.25], ["P", "8f", 0, 0.4154, 0.0964]], "relaxed_in": "r²SCAN", "starting_structure": "a calculated one from the Open Quantum Materials Database"}, "values": {"filled_shells": {"Ir 5d": {"electrons_per_atom": 8.3, "centre_eV": -3.11, "lower_mark_eV": -5.9, "upper_mark_eV": -1.2}, "P 3p": {"electrons_per_atom": 4.1, "centre_eV": -4.65, "lower_mark_eV": -7.0, "upper_mark_eV": -0.9}}, "states_at_the_fermi_level_per_eV_per_atom": 0.26, "mean_states_per_eV_per_atom_in_ranges_from_the_fermi_level": {"−1.5 to 0 eV": 0.44, "−0.3 to 0 eV": 0.38, "0 to 0.3 eV": 0.25, "0 to 1.5 eV": 0.29}, "shares_at_the_fermi_level_percent": {"Ir 5d": 37, "P 3p": 26, "the rest": 37}, "states_at_the_fermi_level_per_eV_per_atom_of_its_element": {"Ir 5d": 0.34, "P 3p": 0.24}}, "ground_state": {"method": "r²SCAN", "program": "our DFT code", "energy_above_hull_meV_per_atom": 42, "magnetic_order": "none"}, "notes_on_the_results": {"notes": ["Within 1.5 eV of the Fermi level the density of states, per eV and atom and averaged over about 0.1 eV, is highest (0.57) at −1.15 eV. Within 1.5 eV of the Fermi level it is lowest (0.21) at +0.55 eV."]}, "run_times": {"this_property": ["Our DFT code, r²SCAN single point with density of states (14 atoms, 300 k-points, 1,805-point k-mesh for the density of states): 34 s on 16 vCPUs (AMD EPYC)."]}}